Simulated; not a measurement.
{"formula": "La2ScCrS6", "space_group": "P2_1/c", "property": "magnetic ground state among collinear orders", "method": {"name": "r²SCAN", "program": "dft", "known_error": "On insulators without a U in our tests, it told rightly whether a magnet has a net moment or is an antiferromagnet in 124 of 135, missed measured ordered moments by 0.4 μB on average, and gave an order to 9 of 22 that really have none. Its competing phases and elements may have used one too. Put on one zero, their energies agreed within 0.13 meV per atom in nine of ten, but about one magnetic run in fifty ended in another state."}, "notes": ["The moments are spins alone, and a site's is that within a sphere whose radius is about 0.4 of its atom's shortest bond."], "caution": "Some of these results are doubtful; see the notes after them.", "structure": {"cell": {"a": 6.489, "b": 7.056, "c": 11.411, "beta": 124.03}, "sites": [["La", "4e", 0.2829, 0.0917, 0.7513], ["Sc", "2a", 0, 0, 0], ["Cr", "2d", 0.5, 0, 0.5], ["S", "4e", 0.1537, 0.021, 0.2576], ["S", "4e", 0.2425, 0.6856, 0.0504], ["S", "4e", 0.3735, 0.199, 0.0516]], "relaxed_in": "r²SCAN", "starting_structure": "a calculated one from the Alexandria database"}, "values": {"magnetic_order": "antiferromagnetic", "kind_of_order_is_decided_in_this_method": true, "net_moment_μB_per_formula_unit": 0.0, "site_moments_μB": {"Cr": [2.7, -2.7]}, "list_of_orders": [{"order": "the ground state's order (spins opposed in none of the Cr–Cr pairs at 6.49 Å, all at 6.71 Å and none at 7.06 Å)", "energy_meV_per_magnetic_atom": -1.7}, {"order": "spins opposed in all of the Cr–Cr pairs at 6.49 Å, all at 6.71 Å and none at 7.06 Å", "energy_meV_per_magnetic_atom": -1.5}, {"order": "spins opposed in all of the Cr–Cr pairs at 6.49 Å, half at 6.71 Å and none at 7.06 Å", "energy_meV_per_magnetic_atom": -1.4}, {"order": "spins opposed in all of the Cr–Cr pairs at 6.49 Å, none at 6.71 Å and none at 7.06 Å", "energy_meV_per_magnetic_atom": -1.0}, {"order": "parallel spins", "energy_meV_per_magnetic_atom": 0}]}, "ground_state": {"method": "r²SCAN", "program": "dft", "energy_above_hull_meV_per_atom": 13}, "notes_on_the_results": {"notes": ["By their coarse meshes of k-points, the list's energies can be several meV off.", "Spins are parallel out to 6.49 Å, and opposed in all of the Cr–Cr pairs at 6.71 Å and in all at 6.76 Å. The spins form alternating (001) layers, 4.7 Å apart. With its spins parallel, the net moment is 3.00 μB per formula unit, which counts the spin outside the spheres too.", "This is the lowest state found from nine collinear starts. The list's distances and energies, per Cr, are from rougher runs with fewer k-points, on the structure relaxed from parallel spins. With the full k-points, and relaxed only where that promised a gain, this state lies 1.6 meV per Cr below parallel spins. Relaxing this order promised next to no gain, so its structure is the one to which the parallel start relaxed. The list leaves out further states, from −0.9 up.", "Without a U, the gap in r²SCAN of a compound with moments on an open d shell can be several times too narrow."]}}